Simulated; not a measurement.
{"formula": "La2RhIrB2N2", "space_group": "P-4m2", "property": "plasma frequency and Fermi velocity", "method": {"name": "r²SCAN", "program": "The DFT code and BoltzTraP2 26.3.1", "known_error": "In our tests on 28 metals, its plasma frequencies missed the measured ones by 13% in the median and were mostly too high, most of all in the magnets Fe and FeSn, at 1.7 and 2.6 times the measured."}, "notes": ["BoltzTraP2 interpolated the bands from 2754 irreducible k-points. The sums over the Fermi surface are at 300 K, without spin–orbit coupling. The plasma frequency is Drude's, unscreened. All electrons are taken to have one mean free path λ, which isn't calculated. Correlations that make electrons heavier are left out."], "structure": {"cell": {"a": 3.878, "c": 7.523}, "sites": [["La", "2g", 0, 0.5, 0.3273], ["Rh", "1a", 0, 0, 0], ["Ir", "1b", 0.5, 0.5, 0], ["B", "2g", 0, 0.5, 0.856], ["N", "2g", 0, 0.5, 0.6596]], "relaxed_in": "r²SCAN", "starting_structure": "a calculated one from the Open Quantum Materials Database"}, "values": {"plasma_frequency_eV": 3.68, "rms_fermi_velocity_1e5_m_per_s": 6.28, "resistivity_times_mean_free_path_1e-16_ohm_m2": 24.1, "lowest_plasma_frequency_eV": 3.49, "highest_plasma_frequency_eV": 3.77, "resistivity_times_mean_free_path_along_best_axis_1e-16_ohm_m2": 22.8, "resistivity_times_mean_free_path_along_worst_axis_1e-16_ohm_m2": 27.1}, "ground_state": {"method": "r²SCAN", "program": "dft", "energy_above_hull_meV_per_atom": 0, "magnetic_order": "none"}, "notes_on_the_results": {"notes": ["The plasma frequency is 3.77 eV in the ab plane and 3.49 along c, with a root mean square of 3.68. On their own k-mesh, these sums have 0.19 states per eV and atom at the Fermi level.", "The resistivity times λ is 22.8 × 10⁻¹⁶ Ω m² in the ab plane and 27.1 along c, with a harmonic mean of 24.1."]}, "run_times": {"this_property": ["r²SCAN single point with band energies, 2 runs (8 atoms, 384 k-points): 19 s (bands at 75 k-points) and 29 s (bands at 175 k-points) on 4 vCPUs (AMD EPYC).", "r²SCAN single point with band energies, 8 runs (8 atoms, 384 k-points): from 11 s (bands at 320 k-points) to 28 s (bands at 1,377 k-points) on 16 vCPUs (AMD EPYC), summing to 2.4 min.", "BoltzTraP2, band interpolation and Boltzmann transport, 5 runs (8 atoms, 5 bands): from 7 s (175 irreducible k-points) to 72 s (2,754 irreducible k-points) on 4 vCPUs (AMD EPYC), summing to 1.7 min.", "Together these used 48 vCPU-minutes."]}}